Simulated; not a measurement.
{"formula": "Zn2In2Ga", "space_group": "P4/mbm", "property": "orbital make-up of the electronic states", "method": {"name": "r²SCAN, with Löwdin's projections of the states", "program": "our DFT code", "known_error": "In our tests on 61 crystals, our DFT code and VASP agreed within 0.05 eV on a centre and 1 point on a share nine times in ten, but another choice of orbitals often changes a share by 10 to 60% of itself, and typically moves a centre by 0.1 eV, or by 0.3 for an early metal's d and 0.7 for a metal's p."}, "notes": ["Our DFT code projects the states on free atoms' orbitals, made orthogonal by Löwdin's method, and our own script averages over energy, so counts and shares are approximate.", "A shell's centre is the mean energy of the middle 80% of its filled states, over all its element's atoms, and its marks are the means around their 10% and 90% points. Its count includes its share of the bonds, so a formally empty shell has one too.", "In our tests against measurement (in arXiv:1505.05245 and arXiv:2007.11150), r²SCAN put the d states of Zn and Cd 1.6 to 3.2 eV too high.", "Energies are from the Fermi level, and states are counted down to −17 eV. A shell may have gaps between its marks, so its centre is a mean and needn't be a level. Weight in a distant band can pull a mark far out, and the centre too.", "Densities of states are of both spins, and are converged to about 5%, except beside narrow peaks and in dips. Those at the Fermi level are averaged over about 0.1 eV, so beside a steep edge they take in its tail.", "The rest of the states lies in shells that aren't named, such as most elements' outer s, or in no orbital, as between the atoms. Most metals' empty p shells aren't projected on, so their neighbours' counts and shares take in part of that weight.", "These states are calculated without spin–orbit coupling, which would split In 5p."], "structure": {"cell": {"a": 6.883, "c": 4.273}, "sites": [["Zn", "4g", 0.131, 0.631, 0], ["In", "4h", 0.3259, 0.8259, 0.5], ["Ga", "2a", 0, 0, 0]], "relaxed_in": "r²SCAN", "starting_structure": "a calculated one from the Alexandria database"}, "values": {"filled_shells": {"Zn 3d": {"electrons_per_atom": 10.0, "centre_eV": -7.77, "lower_mark_eV": -8.1, "upper_mark_eV": -7.5}, "In 5s": {"electrons_per_atom": 1.5, "centre_eV": -4.77, "lower_mark_eV": -8.8, "upper_mark_eV": -1.1}, "In 5p": {"electrons_per_atom": 2.1, "centre_eV": -3.88, "lower_mark_eV": -8.4, "upper_mark_eV": -0.6}, "Ga 4s": {"electrons_per_atom": 1.5, "centre_eV": -5.61, "lower_mark_eV": -9.1, "upper_mark_eV": -1.4}, "Ga 4p": {"electrons_per_atom": 2.3, "centre_eV": -3.48, "lower_mark_eV": -7.9, "upper_mark_eV": -0.6}}, "states_at_the_fermi_level_per_eV_per_atom": 0.39, "mean_states_per_eV_per_atom_in_ranges_from_the_fermi_level": {"−1.5 to 0 eV": 0.36, "−0.3 to 0 eV": 0.41, "0 to 0.3 eV": 0.36, "0 to 1.5 eV": 0.38}, "shares_at_the_fermi_level_percent": {"In 5p": 37, "Ga 4p": 19, "In 5s": 16, "Ga 4s": 7, "Zn 3d": 1, "the rest": 21}, "states_at_the_fermi_level_per_eV_per_atom_of_its_element": {"Zn 3d": 0.011, "In 5s": 0.15, "In 5p": 0.35, "Ga 4s": 0.13, "Ga 4p": 0.37}}, "ground_state": {"method": "r²SCAN", "program": "our DFT code", "energy_above_hull_meV_per_atom": 113, "magnetic_order": "none"}, "notes_on_the_results": {"notes": ["Within 1.5 eV of the Fermi level the density of states, per eV and atom and averaged over about 0.1 eV, is highest (0.44) at +0.90 eV. Within 1.5 eV of the Fermi level it is lowest (0.31) at −0.70 eV."]}, "run_times": {"this_property": ["Our DFT code, r²SCAN single point with density of states (10 atoms, 200 k-points, 1,500-point k-mesh for the density of states): 13 s on 16 vCPUs (AMD EPYC)."]}}